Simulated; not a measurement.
{"formula": "SrNb4O11", "space_group": "P6_322", "property": "point defect", "of": {"defect": "Sr vacancy"}, "method": {"name": "HSE06 supercell at one k-point, with the atoms held where r²SCAN left them after a search in PBEsol, and corrected for its size", "program": "VASP 6.6.1, with our DFT code for the band gap and the permittivities, and pydefect 0.10.1 for the correction"}, "notes": ["Charges from +2 to −2 were calculated, in a supercell of 96 atoms whose images lie 10.9 Å apart. There, at one mean-value k-point, away from Γ, VASP relaxed 35 defect structures with PBEsol, and then, with r²SCAN, the best at each charge that the defect held. A relaxation stops, often at its first step in the second functional, once it is predicted to gain under 4 meV more in the first or 8 meV in the second, and that gain is counted. One that runs out of steps may have up to 50 meV left. The size correction (after Kumagai and Oba) uses a static permittivity of 82 to over 200 by axis.", "VASP then ran HSE06 on six of the defect's structures and on the perfect cell, with the atoms held. Those are the states that were stable in r²SCAN or might become so, and the hybrid hasn't tested any other charge. The valence-band top is the perfect cell's highest level, moved by r²SCAN's step from its k-point to the true top, and the gap of 4.2 eV is HSE06's by our DFT code.", "At a charge of 0 or above, the vacancy's holes can bond the anions around it in many ways. So further starting structures brought those anions together, or moved one towards the empty site. The most promising new structures, if any, were also relaxed in r²SCAN, and count where it finds them clearly lower. A still lower one isn't ruled out.", "Each charge's spin was chosen at a k-point that splits degenerate levels, and in PBEsol unless another came close there, so a higher one may be the true one. Only the nearest neighbours are listed, so longer bonds may be left out.", "In such a compound of Nb, HSE06's gap may be too wide as well as too narrow, and the levels' depths err with it.", "The remaining notes are on the crystal's structure and ground state.", "In a wide-gap oxide of Ti, V, Nb, Ta, Mo or W, the gap in r²SCAN is typically 0 to 15% below the measured edge of absorption, by our tests."], "caution": "Some of these results are doubtful; see the notes after them.", "values": {"host_band_gap_eV": 4.2, "stable_charges": [2, -2], "transition_levels": [{"charges": "+2/-2", "above_valence_band_eV": 1.38, "below_conduction_band_eV": 2.82}]}, "structure": {"cell": {"a": 6.28, "c": 12.35}, "sites": [["Sr", "2c", "1/3", "2/3", 0.25], ["Nb", "2d", "1/3", "2/3", 0.75], ["Nb", "6g", 0.6446, 0, 0], ["O", "4f", "1/3", "2/3", 0.0346], ["O", "6g", 0.2425, 0, 0], ["O", "12i", 0.0626, 0.4367, 0.6538]], "relaxed_in": "r²SCAN", "starting_structure": "a guess, made by putting other elements into another crystal's structure, and relaxing or resizing it with learned potentials"}, "ground_state": {"method": "r²SCAN", "program": "our DFT code", "energy_above_hull_meV_per_atom": 0, "magnetic_order": "none"}, "notes_on_the_results": {"notes": ["As the Fermi level rises through the gap, the defect's charge goes from +2 to −2. (+2/−2) lies 1.38 eV above the valence-band top and 2.82 eV below the conduction-band bottom. It takes more than one electron at once (negative U), and there the charge +1 lies 0.11 eV higher, 0 lies 0.47 eV higher and −1 lies 0.60 eV higher.", "Counting from the valence-band top, the study from r²SCAN's energies, in the same gap, has (+2/−2) at 1.27 eV.", "At a charge of −2, its 8 nearest O (at first 2.53 to 2.66 Å away) move about 0.05 Å outwards. At a charge of +2, with two unpaired electrons and 98% of the atoms' spin on two O, one O atom nearby moves 2.5 Å, into the empty site, and then has 1 O at 1.23 Å, while one other O atom moves 1.4 Å.", "At a charge of +1, HSE06 leaves a force of 1.6 eV/Å, net of any in the perfect cell, on an atom of a localised state that misses being stable by 0.11 eV, so that state might gain up to some tenths of an eV by relaxing."], "on_the_method": {"known_error": "This sort of defect wasn't checked systematically, but donors' levels deeper than 0.1 eV were 0.3 eV from measured ones on average, and anion vacancies' 0.5 eV."}}, "run_times": {"this_property": ["Our DFT code, r²SCAN single point (32 atoms, 32 k-points): 16 s on 4 vCPUs (AMD EPYC).", "Our DFT code, HSE06 single point with band energies (32 atoms, 18 k-points, bands at 2 k-points): 89 s on 16 vCPUs (AMD EPYC).", "Our DFT code, r²SCAN single point with band energies (32 atoms, 75 k-points, bands at 4 k-points): 27 s on 4 vCPUs (AMD EPYC).", "Our DFT code, r²SCAN DFPT Γ-point phonons, permittivity and Born charges with their ground state (32 atoms, 32 k-points, further k-points of its own for the field's response): 83 s on 16 vCPUs (AMD EPYC).", "Our DFT code, r²SCAN DFPT Γ-point phonons with their ground state (32 atoms, 108 k-points): 3.6 min on 16 vCPUs (AMD EPYC).", "pydefect, finite-size charge corrections, 41 runs: 2 to 5 s each on 4 vCPUs, summing to 1.7 min.", "Its runs, timed or not, include those on the perfect crystal, and the semilocal search for the defect's structures."]}}